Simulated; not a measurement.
{"formula": "RbBiZn2Br8", "space_group": "R-3", "property": "band gap", "method": {"name": "HSE06, without phonons or spin–orbit coupling, but for the values that name the coupling", "program": "dft", "known_error": "In our tests on 56 compounds of Tl, Pb or Bi, HSE06 without spin–orbit coupling missed the measured gap by 0.5 eV on average, and was usually too wide."}, "notes": ["HSE06's band edges were sought on its k-mesh, at points where the ground state's bands lie at or near their edges, and where its own levels pointed to a narrower gap. So a place that symmetry doesn't fix is usually taken from those bands, and is only rough.", "The change that spin–orbit coupling makes to the gap is from HSE06 made self-consistent with it.", "In our tests on 16 gaps under 4 eV, HSE06 with the coupling was 0.2 eV narrower than measured on average, and it can be 1 eV narrower in an ionic crystal.", "Coordinates of k are in the reciprocal axes of the conventional cell."], "values": {"band_gap_eV": 3.59, "gap_type": "indirect", "valence_top_at": "near k = (0.65, −0.33, 0.73)", "conduction_bottom_at": "zone-boundary point k = (0, 0, 1.5)", "least_direct_gap_eV": 3.74, "least_direct_gap_at": "zone-boundary point k = (0, 0, 1.5)", "band_gap_with_spin_orbit_eV": 2.66, "gap_type_with_spin_orbit": "indirect, but nearly direct", "least_direct_gap_with_spin_orbit_eV": 2.67}, "structure": {"cell": {"a": 6.731, "c": 28.974}, "sites": [["Rb", "3a", 0, 0, 0], ["Bi", "3b", 0, 0, 0.5], ["Zn", "6c", 0, 0, 0.2533], ["Br", "6c", 0, 0, 0.3334], ["Br", "18f", 0.0058, 0.3162, 0.8906]], "relaxed_in": "r²SCAN+rVV10", "starting_structure": "a calculated one from the Alexandria database"}, "ground_state": {"method": "r²SCAN+rVV10", "program": "dft", "energy_above_hull_meV_per_atom": 33, "band_gap_eV": 2.97, "band_gap_with_spin_orbit_eV": 2.08, "magnetic_order": "none"}, "run_times": {"this_property": ["HSE06 single point with band energies, 2 runs (12 atoms, bands at 2 k-points): 16 s (16 k-points) and 30 s (32 k-points) on 16 vCPUs (Intel Xeon).", "HSE06+SOC single point with band energies (12 atoms, 16 k-points, bands at 2 k-points): 2.5 min on 16 vCPUs (Intel Xeon).", "Together these used 53 vCPU-minutes."]}}